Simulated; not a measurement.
{"formula": "Sc3Ir7Si4", "space_group": "C2/m", "property": "optical response and colour of a metal", "method": {"name": "r²SCAN", "program": "dft", "known_error": "In our tests on 21 metals, its reflectance near 633 nm missed the measured one by 4 percentage points in the median, but by 19 to 28 in copper, TiN and AuAl₂, and in an earlier test by 38 in VN."}, "notes": ["The spectrum is that of independent particles, without local fields or spin–orbit coupling. The free electrons' damping isn't calculated, but taken as 0.1 eV. The transitions between bands are smeared by 0.1 eV, and their lifetimes, which would smooth peaks and dips, are left out.", "A reflectance is a flat surface's at normal incidence, and the colour is that of its mirror reflection in daylight. They and ε are means over polarisations. The film is free-standing and has that mean ε, and the sunlight is AM1.5G. The sphere is far smaller than the wavelength, and a value for a range is a mean over photon energy.", "The lowest plasmon is taken as the first energy at which ε₁ rises through zero with an ε₂ under 2, or under 5 if that zero is sharp. The strongest peak of energy loss can lie far higher. Over 8 eV ε₁ often grazes zero, so the plasmon can be many eV wide, and another zero could have counted. Its energy hasn't been tested against measurement."], "values": {"unscreened_plasma_energy_of_free_electrons_eV": 2.63, "least_unscreened_plasma_energy_over_polarisations_eV": 1.64, "polarisation_of_plasmon_and_onset": "in the direction in which the crystal conducts best", "lowest_plasmon_eV": 21.71, "interband_onset_eV": null, "reflectance_percent": {"450 nm": 49, "550 nm": 50, "633 nm": 53, "650 nm": 53}, "permittivity_at_633_nm": {"ε1": 3.5, "ε2": 21}, "interband_ε2": {"0.5 eV": 60, "0.75 eV": 41, "1 eV": 36, "1.25 eV": 30, "1.5 eV": 26, "2 eV": 20, "3 eV": 16, "5 eV": 9.0}, "colour_CIELAB": {"L*": 76, "a*": 0, "b*": 1, "C*": 1}, "sunlight_absorbed_by_an_opaque_piece_percent": 45, "daylight_through_a_10_nm_film_percent": 22, "width_of_hyperbolic_range_eV": 0.0, "absorption_of_a_small_sphere_in_water_um2_per_um3": {"400 to 700 nm": 13, "700 to 1350 nm": 4.4}, "mean_interband_ε2_from_800_to_2500_nm": 37}, "structure": {"cell": {"a": 14.646, "b": 3.925, "c": 8.906, "beta": 123.61}, "sites": [["Sc", "2a", 0, 0, 0], ["Sc", "4i", 0.3303, 0, 0.3357], ["Ir", "2c", 0, 0, 0.5], ["Ir", "4i", 0.1639, 0, 0.4251], ["Ir", "4i", 0.3047, 0, 0.9566], ["Ir", "4i", 0.4943, 0, 0.7238], ["Si", "4i", 0.1127, 0, 0.8339], ["Si", "4i", 0.3311, 0, 0.7235]], "relaxed_in": "r²SCAN", "starting_structure": "a guess, made by putting other elements into another crystal's structure, and relaxing or resizing it with learned potentials"}, "ground_state": {"method": "r²SCAN", "program": "dft", "energy_above_hull_meV_per_atom": 0, "magnetic_order": "none"}, "notes_on_the_results": {"notes": ["The free electrons' plasma energy is 2.63 eV (3.2 along b, 2.8 at 13° from a and 1.6 at 46° from c). The plasmon is given for light polarised in the direction in which the crystal conducts best. That polarisation's ε₁ first rises through zero at 0.62 eV, but with an ε₂ of 39 that is too damped to count as a plasmon. The lowest zero that is sharp, or has little loss, is the plasmon at 21.71 eV.", "For light polarised in the direction in which the crystal conducts best, the ε₂ of the transitions between bands is already over 1 at 0.3 eV, the lowest energy that is looked at, so no onset is given. A clear window, in which it stays under 1 just above the plasmon, is looked for only where the plasmon lies under 5 eV.", "At 633 nm, by axis, ε is −1.8 + 20i at 11° from a, 6.1 + 22i at 22° from c and 6.3 + 21i along b. Depending on the polarisation, the reflectance runs from 51 to 56%, a contrast of 5 points.", "The absorption of a small sphere of it in water has no strong, clear peak between 0.5 and 5 eV, but rises to 51 μm² per μm³ by 5 eV. The sphere's plasmon needs ε₁ near −3.5 and a small ε₂.", "From 4.49 eV to 7.39 eV, ε₁ is negative for one polarisation and positive for another, and that is the widest of several such stretches. But to count as hyperbolic it has to be larger in size than ε₂ in both, and no such range is 0.05 eV wide. Within that stretch it comes nearest at 5.32 eV, where ε is −0.99 + 8.0i at 17° from c and 1.0 + 8.3i at 17° from a."]}, "run_times": {"this_property": ["r²SCAN single point with independent-particle optics (14 atoms, 288 k-points, 201 bands, k·p interpolation between the k-points): 38 s on 16 vCPUs (AMD EPYC)."]}}